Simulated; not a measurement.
{"formula": "CoNi2Ga4", "space_group": "I4/mmm", "property": "orbital make-up of the electronic states", "method": {"name": "r²SCAN, with Löwdin's projections of the states", "program": "our DFT code", "known_error": "In our tests on 61 crystals, our DFT code and VASP agreed within 0.05 eV on a centre and 1 point on a share nine times in ten, but another choice of orbitals often changes a share by 10 to 60% of itself, and typically moves a centre by 0.1 eV, or by 0.3 for an early metal's d and 0.7 for a metal's p."}, "notes": ["Our DFT code projects the states on free atoms' orbitals, made orthogonal by Löwdin's method, and our own script averages over energy, so counts and shares are approximate.", "A shell's centre is the mean energy of the middle 80% of its filled states, over all its element's atoms, and its marks are the means around their 10% and 90% points. Its count includes its share of the bonds, so a formally empty shell has one too.", "Energies are from the Fermi level, and states are counted down to −12 eV, or −17 for Ga 4s and Ga 4p. A shell may have gaps between its marks, so its centre is a mean and needn't be a level. Weight in a distant band can pull a mark far out, and the centre too.", "Densities of states are of both spins, and are converged to about 5%, except beside narrow peaks and in dips. Those at the Fermi level are averaged over about 0.1 eV, so beside a steep edge they take in its tail.", "The rest of the states lies in shells that aren't named, such as most elements' outer s, or in no orbital, as between the atoms. Most metals' empty p shells aren't projected on, so their neighbours' counts and shares take in part of that weight.", "The remaining notes are on the crystal's structure and ground state.", "r²SCAN puts the magnetic metals Cr, Fe and Co too low in energy beside many of their compounds, so one that has been made can seem unstable, most of all where that element is among its competing phases.", "r²SCAN can give a metal moments that are too large, or that the real one lacks, and can choose the wrong order."], "structure": {"cell": {"a": 5.611, "c": 5.864}, "sites": [["Co", "2a", 0, 0, 0], ["Ni", "4c", 0, 0.5, 0], ["Ga", "8f", 0.25, 0.25, 0.25]], "relaxed_in": "r²SCAN", "starting_structure": "a calculated one from the Alexandria database"}, "values": {"filled_shells": {"Co 3d": {"electrons_per_atom": 7.9, "centre_eV": -2.27, "lower_mark_eV": -4.2, "upper_mark_eV": -0.9}, "Ni 3d": {"electrons_per_atom": 8.9, "centre_eV": -2.36, "lower_mark_eV": -4.1, "upper_mark_eV": -1.2}, "Ga 4s": {"electrons_per_atom": 1.1, "centre_eV": -7.55, "lower_mark_eV": -10.7, "upper_mark_eV": -3.9}, "Ga 4p": {"electrons_per_atom": 2.3, "centre_eV": -4.48, "lower_mark_eV": -9.2, "upper_mark_eV": -1.1}}, "states_at_the_fermi_level_per_eV_per_atom": 0.4, "mean_states_per_eV_per_atom_in_ranges_from_the_fermi_level": {"−1.5 to 0 eV": 0.64, "−0.3 to 0 eV": 0.43, "0 to 0.3 eV": 0.39, "0 to 1.5 eV": 0.34}, "shares_at_the_fermi_level_percent": {"Ga 4p": 35, "Co 3d": 27, "Ni 3d": 27, "Ga 4s": 5, "the rest": 6}, "states_at_the_fermi_level_per_eV_per_atom_of_its_element": {"Co 3d": 0.76, "Ni 3d": 0.37, "Ga 4s": 0.035, "Ga 4p": 0.24}}, "ground_state": {"method": "r²SCAN", "program": "our DFT code", "energy_above_hull_meV_per_atom": 84, "magnetic_order": "ferromagnetic"}, "notes_on_the_results": {"notes": ["Within 1.5 eV of the Fermi level the density of states, per eV and atom and averaged over about 0.1 eV, is highest (1.45) at −1.45 eV. It stays above half of that from −2.98 to −1.12 eV, which reaches beyond those 1.5 eV. Within 1.5 eV of the Fermi level it is lowest (0.24) at +1.25 eV."]}, "run_times": {"this_property": ["Our DFT code, r²SCAN single point with density of states (7 atoms, 9×9×9 k-mesh, 17×17×17 k-mesh for the density of states, spin-polarised): 24 s on 16 vCPUs (AMD EPYC)."]}}